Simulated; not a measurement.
{"formula": "Sc6As2Te3S", "space_group": "C2/m", "property": "electric field gradients and quadrupole couplings", "method": {"name": "r²SCAN", "program": "dft", "known_error": "In our tests on 74 crystals, 83 quadrupole couplings of various elements lay typically 10% from the measured ones, and within 25% four times in five, though small ones can be far off."}, "notes": ["The gradients are for atoms at rest. Vzz is the tensor's principal value of largest size. A coupling is the size of eQVzz/h, for the isotope's tabulated quadrupole moment Q (Stone, IAEA, INDC(NDS)-0833, 2021). A site's number counts its element's sites in the structure's order.", "Spin–orbit coupling is left out, which can move the gradients at and beside Te. In our tests it moved some heavy elements' by next to nothing, and Bi's in Bi₂Se₃ by over half."], "values": {"sites": {"Sc1": {"Vzz_1e21_V_per_m2": 1.19, "asymmetry": 0.38, "isotope": "45Sc", "quadrupole_coupling_size_MHz": 6.35, "highest_NQR_line_MHz": 1.34}, "Sc2": {"Vzz_1e21_V_per_m2": 0.23, "asymmetry": 0.43, "isotope": "45Sc", "quadrupole_coupling_size_MHz": 1.23, "highest_NQR_line_MHz": 0.26}, "Sc3": {"Vzz_1e21_V_per_m2": -1.24, "asymmetry": 0.25, "isotope": "45Sc", "quadrupole_coupling_size_MHz": 6.57, "highest_NQR_line_MHz": 1.4}, "As": {"Vzz_1e21_V_per_m2": 0.64, "asymmetry": 0.62, "Vzz_axis": "towards a neighbouring Sc", "isotope": "75As", "quadrupole_coupling_size_MHz": 4.84, "highest_NQR_line_MHz": 2.57}, "Te1": {"Vzz_1e21_V_per_m2": 6.87, "asymmetry": 0.11}, "Te2": {"Vzz_1e21_V_per_m2": 5.64, "asymmetry": 0.11}, "S": {"Vzz_1e21_V_per_m2": 1.06, "asymmetry": 0.42, "isotope": "33S", "quadrupole_coupling_size_MHz": 1.78, "highest_NQR_line_MHz": 0.917}}}, "structure": {"cell": {"a": 17.505, "b": 3.949, "c": 8.048, "beta": 105.01}, "sites": [["Sc", "4i", 0.1534, 0, 0.5986], ["Sc", "4i", 0.1737, 0, 0.0612], ["Sc", "4i", 0.4929, 0, 0.2814], ["As", "4i", 0.3336, 0, 0.169], ["Te", "2a", 0, 0, 0], ["Te", "4i", 0.3324, 0, 0.6662], ["S", "2c", 0, 0, 0.5]], "relaxed_in": "r²SCAN", "starting_structure": "a calculated one from the Alexandria database"}, "ground_state": {"method": "r²SCAN", "program": "dft", "energy_above_hull_meV_per_atom": 46, "magnetic_order": "none"}, "notes_on_the_results": {"notes": ["By Löwdin's projections, As's p orbital along the axis of Vzz holds 1.40 electrons, and the two across it 1.40 each on average. These counts move charge from anions to cations, so they compare only between sites with like neighbours, and to about 0.03 electron. In our tests an imbalance of under 0.2 electron followed the gradient poorly.", "At Sc1, Sc2, Sc3, Te1, Te2 and S, a coarser mesh of k-points may change the gradient by up to a quarter, or by 0.04 × 10²¹ V/m² where it is small."]}, "run_times": {"this_property": ["r²SCAN single point with electric field gradients, 2 runs (12 atoms): 17 s (405 k-points) and 24 s (756 k-points) on 16 vCPUs (AMD EPYC).", "r²SCAN single point (12 atoms, 405 k-points): 25 s on 16 vCPUs (AMD EPYC).", "Together these used 18 vCPU-minutes."]}}